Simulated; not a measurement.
{"formula": "Ba2TeF2", "space_group": "I4/mmm", "property": "phonon spectrum", "method": {"name": "harmonic phonons by finite displacements in r²SCAN+rVV10", "program": "The DFT code for the forces and phonopy 4.13 for the interpolation, with our own scripts for the force constants and sums", "known_error": "In our tests of r²SCAN on insulators without moments, the highest optical frequency at Γ, without any longitudinal shift, was typically 1.3% from the measured one (91 crystals) and the entropy at 298 K 1.2% (62), with nine in ten within about 6 and 4%, but one soft polar mode was 30% too low."}, "notes": ["The force constants are from frozen waves at 10 distinct wavevectors, on a superlattice that is at least 12 Å across.", "The LO–TO splitting is from Born charges and ε∞ found by perturbation theory with r²SCAN.", "The optical frequencies at Γ are without the shift of the longitudinal modes.", "The sums over the modes are given whether or not the crystal survives to each temperature, and leave out anharmonicity and thermal expansion.", "An instability between the calculated wavevectors could be missed, as could a weak one to a uniform strain.", "The Debye temperature is that of a Debye spectrum with the same mean frequency, and can lie far from the usual one, which rests on the sound waves.", "The dispersion's lines are in the reciprocal axes of the conventional cell, and run from Γ up to the wave that doubles the primitive cell. A point with * is interpolated, which is least sure for the lowest branches, and can make a real mode imaginary. At ζ = 0 the longitudinal modes have their shift for that direction.", "Wavevectors q are in the reciprocal axes of the conventional cell.", "The values leave out spin–orbit coupling.", "The remaining notes are on the crystal's structure and ground state.", "The gap in r²SCAN+rVV10 is typically 20 to 30% too narrow, by our tests.", "With spin–orbit coupling a gap in r²SCAN+rVV10 is usually too narrow, so it needn't be nearer the real one than the gap without."], "structure": {"cell": {"a": 4.364, "c": 13.847}, "sites": [["Ba", "4e", 0, 0, 0.3568], ["Te", "2a", 0, 0, 0], ["F", "4d", 0, 0.5, 0.25]], "relaxed_in": "r²SCAN+rVV10", "starting_structure": "a calculated one from the Alexandria database"}, "values": {"has_imaginary_modes": false, "highest_frequency_cm-1": 337, "optical_frequencies_at_gamma_cm-1": [83, 83, 83, 83, 86, 140, 208, 208, 209, 250, 250, 251], "highest_longitudinal_frequency_at_gamma_cm-1": 337, "frequencies_at_zone_boundary_cm-1": {"q = (0, 0, 1)": [39, 39, 56, 56, 74, 79, 96, 96, 141, 208, 208, 208, 250, 250, 337], "q = (1/2, 1/2, 0)": [63, 81, 81, 88, 92, 95, 101, 133, 136, 193, 193, 212, 212, 281, 289], "q = (1/2, 0, 1/2)": [64, 64, 67, 69, 70, 77, 102, 130, 140, 217, 220, 229, 229, 256, 260]}, "dispersion_cm-1": {"(ζ, 0, 0)": {"ζ = 0": [0, 0, 0, 83, 83, 83, 86, 102, 140, 208, 209, 250, 250, 251, 266], "ζ = 1/4*": [37, 38, 69, 78, 78, 80, 100, 107, 136, 210, 215, 231, 245, 261, 264], "ζ = 1/2": [58, 65, 66, 72, 75, 76, 104, 125, 142, 217, 219, 229, 229, 258, 258], "ζ = 3/4*": [44, 48, 61, 62, 85, 87, 93, 125, 125, 210, 212, 242, 244, 244, 279], "ζ = 1": [39, 39, 56, 56, 74, 79, 96, 96, 141, 208, 208, 208, 250, 250, 337]}, "(ζ, ζ, 0)": {"ζ = 0": [0, 0, 0, 83, 83, 83, 86, 102, 140, 208, 209, 250, 250, 251, 266], "ζ = 1/8*": [27, 32, 47, 80, 86, 89, 92, 100, 137, 206, 210, 239, 243, 262, 270], "ζ = 1/4": [50, 58, 74, 82, 91, 92, 93, 110, 135, 201, 211, 224, 228, 272, 277], "ζ = 3/8*": [63, 73, 75, 84, 92, 99, 100, 127, 135, 195, 203, 212, 218, 279, 285], "ζ = 1/2": [63, 81, 81, 88, 92, 95, 101, 133, 136, 193, 193, 212, 212, 281, 289]}, "(0, 0, ζ)": {"ζ = 0": [0, 0, 0, 83, 83, 83, 83, 112, 140, 208, 208, 209, 250, 250, 337], "ζ = 1/4*": [12, 12, 20, 76, 76, 89, 89, 110, 140, 208, 208, 209, 250, 250, 337], "ζ = 1/2": [23, 23, 40, 68, 68, 93, 93, 102, 140, 208, 208, 209, 250, 250, 337], "ζ = 3/4*": [33, 33, 59, 60, 60, 91, 96, 96, 141, 208, 208, 209, 250, 250, 337], "ζ = 1": [39, 39, 56, 56, 74, 79, 96, 96, 141, 208, 208, 208, 250, 250, 337]}}, "density_of_states": {"bin_width_cm-1": 20, "percent_of_modes": [0, 2, 6, 17, 18, 6, 11, 0, 0, 2, 15, 8, 5, 8, 2, 0, 0]}, "mean_frequency_cm-1": 146, "mean_frequency_by_element_cm-1": {"Ba": 97, "Te": 82, "F": 227}, "debye_temperature_of_the_mean_frequency_K": 280, "widest_gap_cm-1": 51, "branch_groups": [{"branches": 9, "range_cm-1": [0, 142], "kinetic_energy_percent": {"Ba": 64, "Te": 33}}, {"branches": 6, "range_cm-1": [193, 337], "kinetic_energy_percent": {"F": 95}}], "zero_point_energy_meV_per_atom": 27.2, "vibrational_free_energy_meV_per_atom": {"50 K": 26, "100 K": 21, "200 K": -3, "298 K": -37, "600 K": -186, "1000 K": -444}, "vibrational_entropy_J_per_K_mol_atoms": {"50 K": 5.7, "100 K": 15.1, "200 K": 29.0, "298 K": 38.3, "600 K": 55.2, "1000 K": 67.9}, "isochoric_heat_capacity_J_per_K_mol_atoms": {"50 K": 9.8, "100 K": 17.3, "200 K": 22.3, "298 K": 23.7, "600 K": 24.6, "1000 K": 24.8}, "isochoric_specific_heat_at_298_K_J_per_g_K": 0.269, "mean_on_site_force_constant_N_per_m": {"Ba": 91, "Te": 54, "F": 60}, "rms_displacement_along_one_axis_at_298_K_Å": {"Ba": 0.101, "Te": 0.107, "F": 0.115}, "rms_displacement_along_one_axis_at_0_K_Å": {"Ba": 0.039, "Te": 0.042, "F": 0.066}, "rms_displacement_by_axis_at_298_K_Å": {"Ba": {"c": 0.105, "perpendicular to c": 0.099}, "Te": {"c": 0.118, "perpendicular to c": 0.102}, "F": {"c": 0.119, "perpendicular to c": 0.113}}}, "ground_state": {"method": "r²SCAN+rVV10", "program": "dft", "energy_above_hull_meV_per_atom": 0, "magnetic_order": "none"}, "notes_on_the_results": {"notes": ["The zone's boundary is listed only where a wave doubles the cell. The softest mode there has 89% of its kinetic energy on Ba and 11% on F, and moves the atoms mostly perpendicular to c."]}, "run_times": {"this_property": ["r²SCAN+rVV10 single point, 7 runs (5 atoms, 256 k-points): 10 to 23 s each on 4 vCPUs (AMD EPYC), summing to 2.2 min.", "r²SCAN+rVV10 single point, 29 runs: from 10 s (10 atoms, 128 k-points) to 26 s (20 atoms, 64 k-points) on 16 vCPUs (AMD EPYC), summing to 9.2 min.", "r²SCAN DFPT permittivity and Born charges with their ground state (5 atoms, 147 k-points, further k-points of its own for the field's response): 33 s on 4 vCPUs (AMD EPYC).", "phonopy, phonon spectrum and thermal properties from given force constants (5 atoms): 2 s on 4 vCPUs (Intel Xeon).", "phonopy, phonon density of states from given force constants (5 atoms): 1 s on 4 vCPUs (Intel Xeon).", "phonopy, phonon dispersion from given force constants (5 atoms): 1 s on 4 vCPUs (Intel Xeon).", "Together these used 2.6 vCPU-hours."]}}